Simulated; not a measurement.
{"formula": "CsGdS4", "space_group": "P4/nbm", "property": "refractive index and optical absorption", "method": {"name": "r²SCAN+rVV10 by independent particles, moved to HSE06's gap, without excitons, local fields, phonons or spin–orbit coupling", "program": "dft", "known_error": "We have no test on magnets, and in our tests on 54 other crystals with direct gaps over 1.2 eV, it missed the refractive index measured below the gap by 3% on average."}, "notes": ["The onsets share the error of HSE06's gap. In our tests on 150 semiconductors to which it gave 1 to 4 eV, HSE06 missed the measured gap by 0.3 eV on average, and was up to about 1 eV too narrow in ionic ones.", "The remaining notes are on the crystal's structure and ground state.", "The gap in r²SCAN+rVV10 is typically 20 to 30% too narrow, by our tests.", "r²SCAN+rVV10 can choose the wrong magnetic order, or give one to a crystal that really has none."], "structure": {"origin_choice": 2, "cell": {"a": 5.98, "c": 8.596}, "sites": [["Cs", "2a", 0.25, 0.25, 0], ["Gd", "2b", 0.25, 0.25, 0.5], ["S", "8m", 0.1256, 0.8744, 0.3103]], "relaxed_in": "r²SCAN+rVV10", "starting_structure": "a calculated one, made by putting other elements into a structure from the Materials Project or the Crystallography Open Database and relaxing it with the learned potential PET-OMat"}, "values": {"refractive_index_at_long_wavelengths": 2.34, "electronic_permittivity": 5.46, "refractive_index_at_589_nm": 2.47, "refractive_index_at_589_nm_by_polarisation": {"across c": 2.58, "along c": 2.24}, "birefringence_at_long_wavelengths": 0.285, "birefringence_at_589_nm": 0.343, "abbe_number": null, "onset_of_direct_absorption_at_1_per_μm_eV": 2.9, "onset_above_band_gap_eV": 0.83, "onset_of_direct_absorption_at_10_per_μm_eV": 3.43, "direct_absorption_at_589_nm_per_μm": 0, "efficiency_of_an_ideal_solar_cell_0.5_μm_thick_by_direct_absorption_percent": 4.4}, "ground_state": {"method": "r²SCAN+rVV10", "program": "dft", "energy_above_hull_meV_per_atom": 6, "magnetic_order": "antiferromagnetic"}, "notes_on_the_results": {"notes": ["Every transition is moved up by 0.60 eV, which makes the least direct gap 2.31 eV, as in HSE06. The band gap in HSE06 is 2.07 eV, and without phonons nothing is absorbed between the two.", "The transition across r²SCAN+rVV10's least direct gap, at Γ, is forbidden or nearly so: its Kane energy 2|p|²/m is under 0.01 eV. The first transition at that point whose mean Kane energy is 1 eV or more lies 2.31 eV higher.", "Direct absorption that is under 1 per μm, but can still matter in a thick piece, begins at the least direct gap of 2.31 eV.", "Some polarisation reaches 1 per μm at 2.86 eV, and at 3.11 eV all of them do, a spread of 0.25 eV. By axis, it is first reached at 2.86 eV across c and 3.11 eV along c.", "Up to 9 eV, the mean ε₂, smoothed by 0.1 eV, has peaks of 8.6 at 5.8 eV and 6.8 at 7.8 eV.", "The mean index rises by 0.1235 from 656 to 486 nm, for an Abbe number of 11.9, which doesn't count, since the crystal absorbs at or near those wavelengths.", "Sunlight (AM1.5G) offers 13.1 mA/cm² above the band gap of 2.07 eV, of which a film 500 nm thick on a mirror, with no reflection at its front, absorbs 2.8 by direct transitions. With only the radiative loss of a perfect absorber with that gap, a film's efficiency would be 4.4%.", "In a magnet one shift for all transitions is crude, and those within an ion's own shell, which colour many such crystals, are missing. Local fields, which are strong in a molecule or a molecular ion, would lower the index most along its bonds, and can halve the birefringence. r²SCAN+rVV10 misplaces the f levels of Gd, so the transitions from or to them are unreliable."]}, "run_times": {"this_property": ["HSE06 single point with band energies (12 atoms, 32 k-points, bands at 1 k-point, spin-polarised): 32 s on 16 vCPUs (AMD EPYC).", "r²SCAN+rVV10 single point with independent-particle optics (12 atoms, 150 k-points, 75-point k-mesh for the optics, 131 bands, k·p interpolation between the k-points, spin-polarised): 24 s on 16 vCPUs (AMD EPYC).", "r²SCAN+rVV10 single point with independent-particle optics (12 atoms, 150 k-points, 1 k-point for the optics, 46 empty bands, spin-polarised): 21 s on 16 vCPUs (AMD EPYC).", "Together these used 21 vCPU-minutes."]}}